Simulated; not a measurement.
{"title": "A matched pair for the selective deposition of Mo: MoCl₅, with BuCCH as the inhibitor, on TiN(100) and on SiO₂", "precursor": "MoCl₅ [molybdenum pentachloride]", "inhibitor": "BuCCH [1-hexyne]", "co-reactant": "H₂ [hydrogen]", "series": ["Selective deposition: each precursor, after BuCCH [1-hexyne], on two surfaces. The first is bare TiN(100), and the second is amorphous SiO₂ with 4.1 OH per nm²", "Selective deposition: MoCl₅ [molybdenum pentachloride], after each inhibitor, on two surfaces. The first is bare TiN(100), and the second is amorphous SiO₂ with 4.1 OH per nm²"], "method": "Plane-wave PAW DFT, on periodic slabs. Learned potentials quenched any glass and proposed the poses and paths, and r²SCAN+rVV10 refined the lowest, so it gives the structures, bond lengths and charges. The other functionals' energies are single points on those structures, with hybrids only where the slab has a gap. A lower pose or path may exist, and only a few sorts of first reaction were searched. On a layer those were up to three sorts at what is left of the surface, and one attack on the inhibitor.", "known_errors": "Such calculations failed our test of whether they predict a measured selectivity. A kinetic rule, which we fixed beforehand, turned their energies into a call of growth on one surface, on the other, or with no selectivity. It was right for 22 of 50 published cases (44%), where always saying “no selectivity” is right for 25. Of the 25 selective cases it got 6 and had 3 backwards, and it called 9 of the other 25 selective. Where all the functionals agreed it was right for 19 of 38. On 24 further cases it got 11, as does that same guess. This tests the slabs, the energies and that rule together, and says nothing of any one energy's accuracy. The simpler comparisons of rates that are given here weren't tested themselves, and neither they nor the methods' agreement should be read as a forecast of whether or where a film grows. Each surface is one small, ideal patch, which is taken to stay as it is. A rate is that of the most reactive site that was found, however scarce, so a face with few such sites can seem as reactive as one with many. Steps, grain boundaries, dirt, later reactions, the precursor's decomposition in the gas and the growth of nuclei are left out, so a ratio of first steps' rates isn't a film's selectivity. This method's transition states missed our check against measurements: r²SCAN+rVV10 put 18 of 19, mostly of small molecules on silicon and metals, lower against the gas than experiments do, and was off by 0.38 eV on average (76% of their mean size, or 3.7 decades in a rate at 250 °C), and rev-vdW-DF2 by 0.30 eV (59%). A second check judged r²SCAN+rVV10's mean errors by pass marks that we fixed beforehand. Its measurements are mostly of small molecules, and its desorptions mostly of weakly bound ones, near 200 K. The 55 free-energy barriers to desorption from metals were 22% off, mostly too high, which passes, but is no better than guessing one value for all (rev-vdW-DF2 was 30% off, mostly too low, and misses). Without Au and Ag r²SCAN+rVV10's error is 32%, which would miss. The 31 on bare oxides and graphite were 18% off, which passes (rev-vdW-DF2 was 29% off, and misses). The 20 prefactors of desorption were 1.5 decades off, mostly too high, which only just passes, but is no better than guessing one value for all. The 16 free-energy barriers to a first reaction on metals were 26% off, mostly too low, which misses (rev-vdW-DF2 was 26% off, mostly too low, and misses). The 14 free-energy barriers to a layer's decomposition on metals were 51% off, mostly too high, which misses, and is no better than guessing one value for all (rev-vdW-DF2 was 50% off, and misses). The worst was four times too high, in a perfect layer that left its fragments no free site, and 3 more layers gave no value. The 10 chances that a precursor reacts at a collision were 4.2 decades off, too high in 8, which misses, and is no better than guessing one value for all (rev-vdW-DF2 was 4.0 decades off, too high in 8, and misses). About half of those references are our estimates from the dose that saturates a face, whereas the calculation is for its best site. The 12 chances that H₂ or CH₄ reacts at a collision with a metal were 1.6 decades off, too high in 12, which passes (rev-vdW-DF2 was 1.0 decades off, too high in 10, and passes). The 43 full layers' densities were 27% off, which misses. On metals the outcome was right for 42 of 43 molecules that react on heating, and 18 of 27 that leave whole, which misses. Another 5 of its slowest cases hadn't ended. No rate was checked for a precursor of Mo, Ru or Hf, on a native oxide, or for any precursor on a layer. The SiO₂ slab isn't in its lowest form. The values here count from the slab as it was prepared, unless they say otherwise.", "definitions": "Energies are electronic ones, in eV, with no zero-point term. A binding energy, a top and a reaction energy count from the surface and the molecule apart, and are negative where they lie lower. A reaction's top is its highest saddle, or what stands in for one, and its products may lie higher still. Its barrier is that top above the whole molecule's bound state, as it's given. No barrier was searched between that state and the gas or a path's start, so the desorption barrier is taken as the binding's size. A reaction's values are those of the site where its path was followed, and its product may lie lower at another. A table of the fastest reaction's rates takes each method's own fastest at each temperature. But on a layer each reaction's way in from the gas was followed too, and gives the top where it's the harder step. A layer's loss counts from the intact layer, with any co-reactant apart. It's that of one of the better-held molecules, so a weaker one may go sooner, and the last ones later. A method that has no value for it is given r²SCAN+rVV10's in the fates. Those and the uptakes are a freshly dosed layer's, before any co-reactant. A star marks what is bound to the surface, and ·H a molecule or ligand that has taken up a hydrogen.", "rates": {"about": "Rates are by transition-state theory, from each named method's energies on r²SCAN+rVV10's structures, with a value for each temperature. The spread is the range of the methods' logarithms. rev-vdW-DF2 and optB88-vdW are close kin, so their agreement shows little. Gases are ideal, with their translation, rigid rotation, symmetry number and spin. Calculated vibrations are r²SCAN+rVV10's harmonic ones, of the whole molecule and of the surface's light atoms that it engages. A small imaginary one counts as real, and any under 50 cm⁻¹ is raised to that. Vibrations from the clean face are r²SCAN+rVV10's harmonic ones for the same sort of state without the inhibitor, so they leave out any entropy that crowding takes. Estimated vibrations come from a rule of ours, which turns a gas's rigid motions into soft vibrations and is fitted to calculated ones, so their prefactors are only typical ones. On 919 calculated states, most of them outside that fit, it misses the free energy's thermal part by 12% on average (about 13-fold in a rate at 280 °C), and by far more with bulky ligands, so it's shifted to match a like calculated state where there is one. Every site is taken to cover 0.2 nm², to match the calculated one, to ignore its neighbours and to trap each molecule that strikes it while it's empty. Desorption follows from that by detailed balance. “At once” marks a constant over kT/h, about 10¹³ s⁻¹, where this theory fails and no spread is given. A reaction's rate is how fast an unreacted site is converted for good, if that were its only reaction. A product can fall back until its by-product leaves, or until a further step uses it up, which is assumed to take a second. Only the time that a site spends unreacted is counted, unless a reaction's note says otherwise, so a rate can exceed that step's. A layer's group that leaves as a molecule counts as lost only once it's in the gas. An H atom that splits off an arriving molecule on a metal is assumed not to return. The rate includes the wait for a molecule, so it can't exceed the collisions, and methods that all reach that limit may still differ on the barrier. Tunnelling, other conformers and a weakly bound molecule's free gliding are left out, so the spread isn't the whole error. These are single steps on an ideal face, and not rates of growth.", "celsius": [250, 400, 550], "pressures_Pa": {"precursor": 10, "inhibitor": 100, "co-reactant": 100}}, "surfaces": {"TiN(100)": {"is": "bare TiN(100)", "work_function_eV": {"r²SCAN+rVV10": 2.79}}, "SiO₂": {"is": "amorphous SiO₂ with 4.1 OH per nm²", "note": "This is one patch of 1.5 nm² of one glass, whose sites differ from each other and from other patches'. It has strained small rings, and hollows about 5 Å deep.", "slab's_band_edges_from_the_vacuum_eV": {"r²SCAN+rVV10": {"highest_filled": -8.15, "lowest_empty": -1.93}, "HSE06-D3(BJ)": {"highest_filled": -9.09, "lowest_empty": -1.75}}}}, "precursor_on_the_clean_surfaces": {"TiN(100)": {"cell": "1.16 nm², 104 atoms before the gas, 3×3 k-points and 510 eV", "whole_molecule": {"held_by": "4 bonds between its Cl and the face's Ti and 1 bond between its Mo and the face's N", "shortest_distances_Å": {"its Cl to the face's Ti": 2.42, "its Mo to the face's N": 2.23}, "its_most_stretched_bond": "Mo–Cl, by 10%", "bader_charge_of_the_bound_molecule_e": -1.43, "binding_energy_eV": {"r²SCAN+rVV10": -6.57, "rev-vdW-DF2": -5.69, "optB88-vdW": -5.89, "spread": "0.88 eV (13%)"}, "vibrations": "calculated", "desorption": {"log10_prefactor_per_second_at_400_C": 18.9, "log10_rate_constant_per_second": {"r²SCAN+rVV10": [-43.1, -29.3, -20.5], "rev-vdW-DF2": [-34.6, -22.7, -15.1], "optB88-vdW": [-36.6, -24.2, -16.4], "spread": [8.5, 6.6, 5.4]}}}, "fastest_reaction_by_r²SCAN+rVV10_at_400_C": {"equation": "MoCl₅ → MoCl₄* + Cl*", "doubts": ["Some of these results are doubtful; see the notes after them."], "sort": "scission of its Mo–Cl bond", "lengths_at_its_top_Å": {"Mo–Cl, parting": 3.46}, "bader_charge_of_the_gas's_atoms_at_its_end_e": -1.78, "reaction_energy_eV": {"r²SCAN+rVV10": -6.79, "rev-vdW-DF2": -5.97, "optB88-vdW": -6.19, "spread": "0.82 eV (12%)"}, "vibrations": "calculated", "log10_prefactor_per_second_at_400_C": 12.8, "notes_on_the_results": {"doubts": ["By r²SCAN+rVV10 at 400 °C its product mostly falls back, so its rate rests on the assumed further step, and would be higher if that is quicker."]}}}, "SiO₂": {"whole_molecule": {"held_by": "1 bond between its Mo and the face's O and 1 hydrogen bond between its Cl and the face's H", "shortest_distances_Å": {"its Mo to the face's O": 2.28, "its Cl to the face's H": 2.11}, "bader_charge_of_the_bound_molecule_e": -0.04, "binding_energy_eV": {"r²SCAN+rVV10": -1.08, "rev-vdW-DF2": -0.9, "optB88-vdW": -1.18, "HSE06-D3(BJ)": -1.15, "spread": "0.28 eV (26%)"}, "vibrations": "calculated", "desorption": {"log10_prefactor_per_second_at_400_C": 17.6, "log10_rate_constant_per_second": {"r²SCAN+rVV10": [8.3, 10.4, 11.7], "rev-vdW-DF2": [10.0, 11.7, 12.8], "optB88-vdW": [7.4, 9.7, 11.1], "HSE06-D3(BJ)": [7.6, 9.9, 11.3], "spread": [2.6, 2.0, 1.7]}}}, "fastest_reaction_by_r²SCAN+rVV10_at_400_C": {"equation": "O–H* + MoCl₅ → O–MoCl₄* + HCl", "doubts": ["Some of these results are doubtful; see the notes after them."], "sort": "exchange of its Cl with the face's O–H", "lengths_at_its_top_Å": {"O–H, parting": 1.83, "H–Cl, forming": 1.31, "Mo–O, forming": 1.96}, "reaction_energy_with_the_by_product_in_the_gas_eV": {"r²SCAN+rVV10": -0.2, "rev-vdW-DF2": -0.15, "optB88-vdW": -0.4, "HSE06-D3(BJ)": -0.35, "spread": "0.25 eV (125%)"}, "the_same_with_the_product_settled_to_a_lower_form_which_the_rates_do_not_use_eV": {"r²SCAN+rVV10": -0.67, "rev-vdW-DF2": -0.5, "optB88-vdW": -0.65, "HSE06-D3(BJ)": -0.72, "spread": "0.22 eV (33%)"}, "desorption_barrier_of_the_by_product_eV": {"r²SCAN+rVV10": 0.34, "rev-vdW-DF2": 0.31, "optB88-vdW": 0.4, "HSE06-D3(BJ)": 0.37, "spread": "0.09 eV (26%)"}, "vibrations": "calculated", "log10_prefactor_per_second_at_400_C": 13.3, "notes_on_the_results": {"doubts": ["Another proposed path, which might be lower, came to nothing in DFT."]}}, "other_reactions": [{"equation": "MoCl₅ → MoCl₄* + Cl*", "no_result": "DFT followed it, but its top, its product or its rate was unsound, so its values are left out. As calculated it wasn't clearly faster than those that are given, though it might be."}]}}, "inhibitor_on_the_clean_surfaces": {"TiN(100)": {"cell": "1.16 nm², 104 atoms before the gas, 3×3 k-points and 510 eV", "whole_molecule": {"held_by": "2 bonds between its C and the face's Ti", "shortest_distances_Å": {"its C to the face's Ti": 2.14}, "its_most_stretched_bond": "C–C, by 12%", "bader_charge_of_the_bound_molecule_e": -1.0, "binding_energy_eV": {"r²SCAN+rVV10": -1.17, "rev-vdW-DF2": -0.79, "optB88-vdW": -1.0, "spread": "0.38 eV (32%)"}, "vibrations": "calculated", "desorption": {"log10_prefactor_per_second_at_400_C": 18.7, "log10_rate_constant_per_second": {"r²SCAN+rVV10": [7.9, 10.4, 11.8], "rev-vdW-DF2": [11.7, "at once", "at once"], "optB88-vdW": [9.6, 11.7, 12.9], "spread": [3.8, null, null]}}}, "fastest_reaction_by_r²SCAN+rVV10_at_400_C": {"equation": "BuCCH → C₆H₉* + H*, by C–H scission, on the face's metal atoms", "doubts": ["Some of these results are doubtful; see the notes after them."], "sort": "scission of its C–H bond on the face's metal atoms", "lengths_at_its_top_Å": {"C–H, parting": 1.66}, "bader_charge_of_the_gas's_atoms_at_its_end_e": -1.18, "vibrations": "calculated", "log10_prefactor_per_second_at_400_C": 14.1, "notes_on_the_results": {"doubts": ["By r²SCAN+rVV10 at 400 °C its H could return within a second, so its rate holds only if that H is carried off.", "Its reaction energy is that of a lower form of the product, to which no way was calculated."]}}, "other_reactions": [{"equation": "BuCCH → C₆H₁₀*, with new covalent bonds", "notes_on_the_results": {"doubts": ["At 400 °C its product mostly falls back."]}}, {"equation": "BuCCH → C₆H₉* + H*, by C–H scission, with the H going to the face's N", "notes_on_the_results": {"doubts": ["At 400 °C its product mostly falls back."]}}]}, "SiO₂": {"whole_molecule": {"held_by": "no bond or hydrogen bond, going by distances", "shortest_distances_Å": {"its C to the face's H": 2.22}, "bader_charge_of_the_bound_molecule_e": 0.07, "binding_energy_eV": {"r²SCAN+rVV10": -0.96, "rev-vdW-DF2": -0.89, "optB88-vdW": -1.14, "HSE06-D3(BJ)": -1.02, "ωB97M-V": -0.97, "spread": "0.25 eV (26%)"}, "vibrations": "calculated", "desorption": {"log10_prefactor_per_second_at_400_C": 17.0, "log10_rate_constant_per_second": {"r²SCAN+rVV10": [9.1, 10.9, 12.0], "rev-vdW-DF2": [9.8, 11.4, 12.4], "optB88-vdW": [7.3, 9.5, 10.9], "HSE06-D3(BJ)": [8.5, 10.4, 11.6], "ωB97M-V": [9.0, 10.8, 11.9], "spread": [2.5, 1.9, 1.5]}}}, "fastest_reaction_by_r²SCAN+rVV10_at_400_C": {"equation": "O–H* + BuCCH → O–(BuCCH·H)*", "doubts": ["Some of these results are doubtful; see the notes after them."], "sort": "addition of the face's O–H across its C≡C bond", "lengths_at_its_top_Å": {"O–H, parting": 1.58, "H–C, forming": 1.16, "C–O, forming": 2.35}, "bader_charge_of_the_gas's_atoms_at_its_end_e": 0.61, "vibrations": "calculated", "log10_prefactor_per_second_at_400_C": 11.5, "notes_on_the_results": {"doubts": ["Its reaction energy is that of a lower form of the product, to which no way was calculated."]}}, "other_reactions": [{"equation": "BuCCH → C₆H₉* + H*, by C–H scission, opening one of the face's Si–O bonds", "doubts": ["Some of these results are doubtful; see the notes after them."], "notes_on_the_results": {"doubts": ["At 400 °C its product mostly falls back.", "A stretch of its way has no located saddle, and a higher one may lie there.", "Its reaction energy is that of a lower form of the product, to which no way was calculated."]}}, {"equation": "BuCCH → C₆H₁₀(HO)*, with what it took from the face in brackets", "doubts": ["Some of these results are doubtful; see the notes after them."], "notes_on_the_results": {"doubts": ["Its reaction energy is that of a lower form of the product, to which no way was calculated."]}}]}}, "inhibitor_layers": {"TiN(100)": {"form": "a layer of C₆H₉ from BuCCH, held by C–Ti bonds (BuCCH → C₆H₉* + ½ H₂)", "doubts": ["Some of these results are doubtful; see the notes after them."], "molecules_in_the_cell": 10, "molecules_per_nm2": 5.6, "height_Å": 8.6, "bonds_to_the_face": {"C–Ti": {"for_each_molecule": 1.0, "mean_Å": 2.06}}, "share_of_the_face_hidden_from_above": 1.0, "widest_opening_from_above_Å": 0.0, "widest_opening_with_one_missing_Å": 0.3, "energy_of_adding_the_first_eV": {"r²SCAN+rVV10": -0.82, "rev-vdW-DF2": -0.55, "optB88-vdW": -0.74, "spread": "0.27 eV (33%)"}, "loss_by_H₂": {"equation": "C₆H₉* + H₂ → BuCCH + H*", "note": "In r²SCAN+rVV10 its top is crossed far faster than this, and the rate is set by the escape of what leaves.", "reaction_energy_with_the_by_product_adsorbed_eV": {"r²SCAN+rVV10": 0.14, "rev-vdW-DF2": 0.19, "optB88-vdW": 0.2, "spread": "0.06 eV (43%)"}, "reaction_energy_with_the_by_product_in_the_gas_eV": {"r²SCAN+rVV10": 1.56, "rev-vdW-DF2": 1.41, "optB88-vdW": 1.79, "spread": "0.38 eV (24%)"}, "the_same_with_the_product_settled_to_a_lower_form_which_the_rates_do_not_use_eV": {"r²SCAN+rVV10": 1.07, "rev-vdW-DF2": 0.91, "optB88-vdW": 1.22, "spread": "0.31 eV (29%)"}, "vibrations": "calculated"}, "notes_on_the_results": {"doubts": ["At 200 °C, with the inhibitor at 100 Pa and what it gives off at 0.1 Pa, this layer's free energy is about 0.5 eV a cell above that of a layer of 6 molecules, by r²SCAN+rVV10 and a lone molecule's thermal terms. So it would fill only with more of the inhibitor, or less of that gas.", "The program warned of the cell with 7 molecules (density in vacuum).", "The program warned of the cell with 8 molecules (density in vacuum).", "The program warned of the cell with 9 molecules (density in vacuum).", "The program warned of the cell with 10 molecules (density in vacuum).", "The program warned of the cell with 11 molecules (density in vacuum).", "The program warned of the layer with a hole (density in vacuum)."]}}, "SiO₂": {"form": "a layer of C₆H₁₁ from BuCCH, held by C–O bonds, in place of some of the face's H (BuCCH + H* → C₆H₁₁*)", "molecules_in_the_cell": 5, "molecules_per_nm2": 3.4, "height_Å": 4.6, "bonds_to_the_face": {"C–O": {"for_each_molecule": 1.0, "mean_Å": 1.38}}, "share_of_the_face_hidden_from_above": 0.9, "widest_opening_from_above_Å": 2.2, "widest_opening_with_one_missing_Å": 3.0, "face's_protons_left_in_the_cell": {"O–H": 1}, "energy_of_adding_the_first_eV": {"r²SCAN+rVV10": -1.94, "rev-vdW-DF2": -1.84, "optB88-vdW": -2.04, "HSE06-D3(BJ)": -2.02, "ωB97M-V": -1.85, "spread": "0.20 eV (10%)"}, "notes_on_the_results": {"doubts": ["By r²SCAN+rVV10 this form wouldn't be taken up in 100 s at 100 Pa and then stay for a second, between 100 and 300 °C, so the layer may not form."]}}}, "precursor_on_a_full_layer": {"TiN(100)": {"cell": "1.78 nm², with 310 atoms in the slab and its layer, 2×2 k-points and a cutoff of 510 eV", "doubts": ["Some of these results are doubtful; see the notes after them."], "not_searched": ["No attack on the inhibitor was searched, since none of the usual sorts suits it and this precursor."], "whole_molecule": {"held_by": "the charge that it has traded with the surface, with no bond or hydrogen bond, going by distances", "shortest_distances_Å": {"its Cl to an inhibitor's H": 2.77}, "height_of_its_Mo_above_the_undisturbed_layer's_highest_heavy_atom_Å": 2.5, "bader_charge_of_the_bound_molecule_e": -0.57, "binding_energy_eV": {"r²SCAN+rVV10": -1.23, "rev-vdW-DF2": -0.96, "optB88-vdW": -1.21, "spread": "0.27 eV (22%)"}, "vibrations": "estimated", "desorption": {"log10_prefactor_per_second_at_400_C": 16.8, "log10_rate_constant_per_second": {"r²SCAN+rVV10": [6.3, 8.7, 10.2], "rev-vdW-DF2": [9.0, 10.7, 11.8], "optB88-vdW": [6.6, 8.9, 10.3], "spread": [2.7, 2.0, 1.6]}}}, "notes_on_the_results": {"doubts": ["The whole precursor binds more strongly once it has entered between the inhibitors, which is listed as a reaction.", "The bound precursor is partly or wholly an ion, with no bond to the face or the layer. Such ions repel, so this binding holds only for about one to a cell, and doesn't show that they would fill the sites. No hybrid checked that transfer of charge, which semilocal functionals tend to overstate."]}}, "SiO₂": "It wasn't calculated, since this layer isn't shown to stay at any of these temperatures, by any of the methods."}, "precursor_on_a_layer_with_one_molecule_missing": {"TiN(100)": {"cell": "1.78 nm², with 295 atoms in the slab and its layer, 2×2 k-points and a cutoff of 510 eV", "doubts": ["Some of these results are doubtful; see the notes after them."], "not_searched": ["No attack on the inhibitor was searched, since none of the usual sorts suits it and this precursor."], "whole_molecule": {"held_by": "the charge that it has traded with the surface, with no bond or hydrogen bond, going by distances", "shortest_distances_Å": {"its Cl to an inhibitor's H": 2.76}, "height_of_its_Mo_above_the_undisturbed_layer's_highest_heavy_atom_Å": 0.9, "bader_charge_of_the_bound_molecule_e": -0.7, "binding_energy_eV": {"r²SCAN+rVV10": -1.69, "rev-vdW-DF2": -1.29, "optB88-vdW": -1.6, "spread": "0.40 eV (24%)"}, "vibrations": "estimated", "desorption": {"log10_prefactor_per_second_at_400_C": 16.8, "log10_rate_constant_per_second": {"r²SCAN+rVV10": [1.9, 5.3, 7.4], "rev-vdW-DF2": [5.8, 8.3, 9.8], "optB88-vdW": [2.8, 6.0, 7.9], "spread": [3.9, 3.0, 2.4]}}}, "notes_on_the_results": {"doubts": ["The bound precursor is partly or wholly an ion, with no bond to the face or the layer. Such ions repel, so this binding holds only for about one to a cell, and doesn't show that they would fill the sites. No hybrid checked that transfer of charge, which semilocal functionals tend to overstate."]}}, "SiO₂": "It wasn't calculated, since this layer isn't shown to stay at any of these temperatures, by any of the methods."}, "comparison": {"about": "These are calculated steps on ideal slabs, and no forecast of whether or where a film grows, even where the methods agree. A rule that we built on such steps called 22 of 50 published cases of selective deposition rightly (44%), where always saying “no selectivity” gets 25. What follows comes from the same states as the rates above. The precursor's uptake is how often an empty site gains it for at least a second. Where the bound molecule stays that long, every collision is assumed to count, less any that a calculated saddle before that state turns back. Otherwise it's the collisions times the chance of its likeliest reaction that leaves its central atom there. It has a range where a product can fall back or carry that atom off, or where the whole molecule, if it ignored its neighbours, would fill most sites but leaves within a second, as the further step that uses that state up takes a second or no time. Where r²SCAN+rVV10 has a by-product leave within that second, its calculated exit is the further step, and gives no range. By our own criterion the inhibitor stays where a lone molecule takes the layer's form within 100 s at 100 Pa, and then can't return to the gas within a second. A form that loses an H to a metal, or an acidic one to a bare metallic nitride's N or a metal's adsorbed O (whose hop to the metal is assumed), stays instead unless it's over 0.2 eV uphill in free energy, with that H adsorbed or gone as H₂ at 0.1 Pa, and always where we lack the H's energy. The layer is then taken to be complete, unless heat removes one of its molecules, or takes one over the top of a scission on a metal (other than a β hydrogen's), within a second, which may only thin it, and the precursor then has no rate. Nor has it where a form that wouldn't last crosses such a top, or loses one of two fragments other than H, sooner than it returns to the gas. Otherwise, where no form stays the surface is taken to be clean, though a few molecules may still break there, and where only another form does, whose layer wasn't calculated, the precursor has no rate. A layer is full by our own cut-off on what a further molecule gains, and a missing molecule's site is as it was before the inhibitor came. Further bonds, cross-links and reactions of a molecule's leftover ligands are left out, and only a few sorts of loss were searched. A form that has given off a by-product is assumed not to return, though on a hydroxylated oxide it might, by taking a neighbouring OH's proton.", "the_inhibitor's_fate": {"TiN(100)": {"note": "These leave out its decomposition, which has no calculated rate.", "r²SCAN+rVV10": ["stays but may not fill its layer", "stays but may not fill its layer", "stays only if its by-product can't return"], "rev-vdW-DF2": ["stays but may not fill its layer", "doesn't stay", "doesn't stay"], "optB88-vdW": ["stays unless it decomposes", "stays but may not fill its layer", "stays only if its by-product can't return"]}, "SiO₂": {"r²SCAN+rVV10": ["reacts too slowly to stay", "reacts too slowly to stay", "doesn't stay"], "rev-vdW-DF2": ["reacts too slowly to stay", "reacts too slowly to stay", "doesn't stay"], "optB88-vdW": ["reacts too slowly to stay", "reacts too slowly to stay", "doesn't stay"], "HSE06-D3(BJ)": ["reacts too slowly to stay", "reacts too slowly to stay", "reacts too slowly to stay"], "ωB97M-V": ["reacts too slowly to stay", "reacts too slowly to stay", "reacts too slowly to stay"]}}, "log10_of_the_precursor's_uptake_on_TiN(100)_over_that_on_SiO₂": {"without the inhibitor": {"r²SCAN+rVV10": [1.0, 1.8, 2.2], "rev-vdW-DF2": [2.0, 2.5, 2.8], "optB88-vdW": [0.0, 0.4, 1.0], "spread": [2.0, 2.1, 1.8]}}, "at_400_C": {"without the inhibitor": "By r²SCAN+rVV10, on TiN(100) the precursor binds by 6.6 eV and stays, and is assumed to be taken up at every collision, which is an upper limit, as any barrier on its way in is left out. On SiO₂ the precursor is taken up by reacting (O–H* + MoCl₅ → O–MoCl₄* + HCl), at about 10^2 s⁻¹. On SiO₂ that reaction may have an easier way than the one that is given, so the rate may be too low. Its calculated uptake is at least tenfold faster on TiN(100) by r²SCAN+rVV10 and rev-vdW-DF2, but within tenfold on the two by optB88-vdW. It's over 1 s⁻¹ on both by all 3 methods."}}, "run_times": {"about": "Measured hours of all the calculations that this pair draws on, most of which other records share. A card is a GPU.", "programs": ["dft", "dft", "PET-MAD-S 1.6.0", "simple-dftd3 1.7"], "r²SCAN+rVV10": {"core_hours": 1966.41}, "rev-vdW-DF2": {"core_hours": 193.66}, "optB88-vdW": {"core_hours": 240.61}, "HSE06-D3(BJ)": {"core_hours": 16.06, "card_hours": 0.09}, "ωB97M-V": {"core_hours": 41.88, "card_hours": 0.06}, "searches, and other runs": {"core_hours": 689.32, "card_hours": 0.27}}}